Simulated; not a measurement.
{"formula": "La4RuRh", "space_group": "P2_1/c", "property": "electric field gradients and quadrupole couplings", "method": {"name": "r²SCAN", "program": "dft", "known_error": "In our tests on 74 crystals, 83 quadrupole couplings of various elements lay typically 10% from the measured ones, and within 25% four times in five, though small ones can be far off."}, "notes": ["The gradients are for atoms at rest. Vzz is the tensor's principal value of largest size. A coupling is the size of eQVzz/h, for the isotope's tabulated quadrupole moment Q (Stone, IAEA, INDC(NDS)-0833, 2021). A site's number counts its element's sites in the structure's order."], "caution": "Some of these results are doubtful; see the notes after them.", "values": {"sites": {"La1": {"Vzz_1e21_V_per_m2": -4.07, "asymmetry": 0.73, "Vzz_axis": "at 61° to its shortest bond (to Ru)", "isotope": "139La", "quadrupole_coupling_size_MHz": 20.3, "highest_NQR_line_MHz": 4.1}, "La2": {"Vzz_1e21_V_per_m2": 3.47, "asymmetry": 0.94, "Vzz_axis": "at 86° to its shortest bond (to Ru)", "isotope": "139La", "quadrupole_coupling_size_MHz": 17.3, "highest_NQR_line_MHz": 3.35}, "Ru": {"Vzz_1e21_V_per_m2": 2.51, "asymmetry": 0.41, "isotope": "101Ru", "quadrupole_coupling_size_MHz": 28.0, "highest_NQR_line_MHz": 8.14}, "Rh": {"Vzz_1e21_V_per_m2": -4.31, "asymmetry": 0.61}}}, "structure": {"cell": {"a": 8.013, "b": 6.721, "c": 8.019, "beta": 115.36}, "sites": [["La", "4e", 0.1589, 0.2245, 0.3326], ["La", "4e", 0.3356, 0.7112, 0.6549], ["Ru", "2a", 0, 0, 0], ["Rh", "2d", 0.5, 0, 0.5]], "relaxed_in": "r²SCAN", "starting_structure": "a calculated one from the Alexandria database"}, "ground_state": {"method": "r²SCAN", "program": "dft", "energy_above_hull_meV_per_atom": 19, "magnetic_order": "none"}, "notes_on_the_results": {"notes": ["At Ru and Rh, a coarser mesh of k-points may change the gradient by up to a quarter, or by 0.04 × 10²¹ V/m² where it is small.", "Where the asymmetry is near 1, Vzz's sign and axis say little."]}, "run_times": {"this_property": ["r²SCAN single point with electric field gradients, 2 runs (12 atoms): 18 s (240 k-points) and 31 s (504 k-points) on 16 vCPUs (AMD EPYC)."]}}